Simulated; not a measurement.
{"formula": "Cd2TeS", "space_group": "I-42d", "property": "relaxed structure and formation energy", "method": {"name": "r²SCAN+rVV10", "program": "dft", "known_error": "On compounds with a large volume per atom in our tests, it missed measured formation enthalpies by 0.06 eV per atom and volumes by 1.7% on average. Its competing phases and elements may have used one too. Put on one zero, their energies agreed within 0.13 meV per atom in nine of ten, but about one magnetic run in fifty ended in another state."}, "notes": ["A learned potential took the relaxation's first steps, and DFT finished it. No distortion of lower symmetry was looked for, except any that an order of spins or orbitals brings, so the crystal may be unstable against one.", "The values with spin–orbit coupling rest on a further run, with no atom moved. All the others leave it out.", "The hull is built from a list of measured and predicted phases of these elements, in the same method. Most of those were relaxed by a learned potential and then loosely by DFT, which in a few left the potential's cell as it was.", "The formation energy is relative to hcp Cd, trigonal Te and orthorhombic S₈.", "Without spin–orbit coupling, a narrow gap in r²SCAN+rVV10 of a compound of Sb, Te, Hg or Tl can be too wide as well as too narrow.", "With spin–orbit coupling a gap in r²SCAN+rVV10 is usually too narrow, so it needn't be nearer the real one than the gap without."], "values": {"formation_energy_eV_per_atom": -0.632, "energy_above_hull_meV_per_atom": 19, "cohesive_energy_eV_per_atom": 2.69, "band_gap_eV": 1.18, "gap_is_direct": true, "least_direct_gap_eV": 1.18, "density_g_per_cm3": 5.42, "volume_Å3_per_atom": 29.43, "magnetic_order": "none", "formation_energy_with_spin_orbit_eV_per_atom": -0.627, "band_gap_with_spin_orbit_eV": 1.06, "least_direct_gap_with_spin_orbit_eV": 1.06, "dimensions_of_bonding": 3, "is_polar": false, "nearest_neighbours_Å": {"Cd–S": 2.55, "Cd–Te": 2.81}, "neighbours": {"Cd": "2 S at 2.55 Å (118° apart) and 2 Te at 2.81 Å [CdS₂Te₂ tetrahedron, angles 102 to 118°]", "Te": "4 Cd at 2.81 Å", "S": "4 Cd at 2.55 Å"}, "lowest_mixture_of_other_formulas": [{"formula": "CdS", "space_group": "P6_3mc", "share_of_atoms": 0.5, "formation_energy_eV_per_atom": -0.786, "structure_is_from": "the Materials Project"}, {"formula": "CdTe", "space_group": "F-43m", "share_of_atoms": 0.5, "formation_energy_eV_per_atom": -0.517, "structure_is_from": "the Materials Project"}], "energy_above_that_mixture_meV_per_atom": 19}, "structure": {"cell": {"a": 6.185, "c": 12.311}, "sites": [["Cd", "8d", 0.2867, 0.25, 0.125], ["Te", "4a", 0, 0, 0], ["S", "4b", 0, 0, 0.5]], "relaxed_in": "r²SCAN+rVV10", "before_relaxation": {"source": "a calculated one from the Alexandria database", "space_group": "I-42d", "cell": {"a": 6.273, "c": 12.469}, "sites": [["Cd", "8d", 0.2855, 0.25, 0.125], ["Te", "4a", 0, 0, 0], ["S", "4b", 0, 0, 0.5]]}}, "notes_on_the_results": {"notes": ["Through its 2 Te and 2 S, Cd shares corners with 12 Cd (Cd–S/Te–Cd 106 to 114°).", "Learned potentials relaxed some other structures of this formula and put them higher, and DFT didn't calculate them, so one may still be lower. The nearest is in space group P3m1, and is estimated to lie about 30 meV per atom higher.", "The relaxed crystal is itself among the listed phases, one from Alexandria.", "No moments survive from a start with parallel spins.", "The band gap is direct, at Γ."]}, "run_times": {"relaxation_and_ground_state": ["The learned potential PET-MAD, first guess at the structure, which DFT may not use (8 atoms): 13 s on 4 vCPUs (AMD EPYC).", "r²SCAN+rVV10 single point, 3 runs (8 atoms): from 5 s (32 k-points) to 12 s (36 k-points, spin-polarised) on 4 vCPUs (AMD EPYC), summing to 28 s.", "r²SCAN+rVV10 relaxation (8 atoms, 36 k-points, 5 steps): 11 s on 4 vCPUs (AMD EPYC).", "r²SCAN+rVV10 single point with band energies, 2 runs (8 atoms, 36 k-points): 6 s (bands at 3 k-points) and 14 s (bands at 49 k-points) on 4 vCPUs (AMD EPYC).", "r²SCAN+rVV10+SOC single point with band energies, 2 runs (8 atoms, 32 k-points): 9 s (bands at 8 k-points) and 12 s (with a search for the band edges over many further k-points) on 16 vCPUs (AMD EPYC).", "Together these used 10 vCPU-minutes."]}}